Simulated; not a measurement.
{"formula": "Zr4PdSi", "space_group": "P4/mcc", "property": "magnetic moments under pressure", "method": {"name": "r²SCAN, from cells of slightly less and more volume with the shape and atoms relaxed, at 0 K", "program": "dft", "known_error": "In our tests of r²SCAN on three strongly magnetic metals, the net moment's fall with pressure was within 12% of the measured one in two of them, but three times too small in YFe₂, and in 29 crystals whose d ln m/d ln V was 1 or more, another meta-GGA found no magnetic order in half, and typically differed by a factor of two in the rest."}, "caution": "The crystal's structure or ground state is in some doubt; see the notes after the results.", "values": {"log_moment_slope_with_log_volume": 2.24, "hydrostatic_bulk_modulus_GPa": 129}, "structure": {"cell": {"a": 6.666, "c": 5.357}, "sites": [["Zr", "8m", 0.1616, 0.3464, 0], ["Pd", "2a", 0, 0, 0.25], ["Si", "2c", 0.5, 0.5, 0.25]], "relaxed_in": "r²SCAN", "starting_structure": "a calculated one from the Alexandria database"}, "ground_state": {"method": "r²SCAN", "program": "dft", "energy_above_hull_meV_per_atom": 32, "magnetic_order": "antiferromagnetic"}, "notes_on_the_results": {"notes": ["With 2% less and more volume (steps of 0.02 in ln V), and the shape and atoms relaxed, in the same magnetic order, the pressure changes by +2.68 and −2.49 GPa, which is a bulk modulus of 129 GPa. Each 1% of volume changes a by 0.33% and c by 0.34%.", "The integral of the spin density's size, which is 0.18 μB per atom, changes by −4.55% when squeezed and by +4.41% when stretched, so d ln m/d ln V is 2.24.", "The remaining notes are on the crystal's structure and ground state.", "DFT often gives a metal weak moments that the real one lacks, so this one's may not be real."]}, "run_times": {"this_property": ["r²SCAN relaxation in a fixed cell, 5 runs (24 atoms, 180 k-points, spin-polarised): from 30 s to 78 s (both of those: 2 steps) on 16 vCPUs (Intel Xeon), summing to 5.0 min."]}}